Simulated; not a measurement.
{"formula": "Ti4MoPd", "space_group": "P4/mmm", "property": "relaxed structure and formation energy", "method": {"name": "r²SCAN", "program": "dft", "known_error": "On alloys and other crystals with few anions or none in our tests, it missed measured formation enthalpies by 0.05 eV per atom and volumes by 1.5% on average. Its competing phases and elements may have used any of our builds. Put on one zero, their energies agreed within 0.13 meV per atom in nine of ten, but about one magnetic run in fifty ended in another state."}, "notes": ["A learned potential took the relaxation's first steps, and DFT finished it. No distortion of lower symmetry was looked for, except any that an order of spins or orbitals brings, so the crystal may be unstable against one.", "The hull is built from a list of measured and predicted phases of these elements, in the same method. Most of those were relaxed by a learned potential and then loosely by DFT, which in a few left the potential's cell as it was.", "In our tests the cohesive energies of 22 transition metals missed by 0.4 eV per atom on average, and a compound carries its elements' errors in proportion.", "The states at the Fermi level are averaged over about 0.1 eV.", "A label such as Ti1 counts that element's sites, in the structure's order.", "The formation energy is relative to ω-Ti (lower in r²SCAN than its usual form), bcc Mo and fcc Pd (ferromagnetic in r²SCAN, unlike the real metal; the moments lower that metal by about 10 meV per Pd atom).", "Our list of phases has no other structure of this formula, so none was compared."], "values": {"formation_energy_eV_per_atom": -0.227, "energy_above_hull_meV_per_atom": 60, "cohesive_energy_eV_per_atom": 4.97, "band_gap_eV": 0.0, "states_at_fermi_level_per_eV_per_atom": 1.14, "unenhanced_sommerfeld_coefficient_mJ_per_K2_per_mol_of_atoms": 2.7, "density_g_per_cm3": 6.81, "volume_Å3_per_atom": 16.01, "magnetic_order": "none", "dimensions_of_bonding": 3, "is_polar": false, "nearest_neighbours_Å": {"Ti–Mo": 2.7, "Ti–Pd": 2.74}, "neighbours": {"Ti1": "4 Pd at 2.74 Å, 9 Ti (4 at 2.82, 1 at 3.15 and 4 at 3.17 Å) and 1 Mo at 3.21 Å", "Ti2": "4 Mo at 2.70 Å, 9 Ti (4 at 2.82, 1 at 3.00 and 4 at 3.17 Å) and 1 Pd at 3.28 Å", "Mo": "10 Ti (8 at 2.70 and 2 at 3.21 Å) and 4 Mo at 3.17 Å", "Pd": "10 Ti (8 at 2.74 and 2 at 3.28 Å) and 4 Pd at 3.17 Å"}, "lowest_mixture_of_other_formulas": [{"formula": "Ti2MoPd", "space_group": "P4/mmm", "share_of_atoms": 0.667, "formation_energy_eV_per_atom": -0.43, "structure_is_from": "OQMD"}, {"formula": "Ti", "share_of_atoms": 0.333}], "energy_above_that_mixture_meV_per_atom": 60}, "structure": {"cell": {"a": 3.169, "c": 9.567}, "sites": [["Ti", "2g", 0, 0, 0.3355], ["Ti", "2h", 0.5, 0.5, 0.1567], ["Mo", "1a", 0, 0, 0], ["Pd", "1d", 0.5, 0.5, 0.5]], "relaxed_in": "r²SCAN", "before_relaxation": {"source": "a calculated one from the Alexandria database", "space_group": "P4/mmm", "cell": {"a": 3.175, "c": 9.608}, "sites": [["Ti", "2g", 0, 0, 0.3342], ["Ti", "2h", 0.5, 0.5, 0.1576], ["Mo", "1a", 0, 0, 0], ["Pd", "1d", 0.5, 0.5, 0.5]]}}, "notes_on_the_results": {"notes": ["No lower state came from starting with parallel or opposed spins."]}, "run_times": {"relaxation_and_ground_state": ["The learned potential PET-MAD, first guess at the structure, which DFT may not use (6 atoms): 11 s on 4 vCPUs (AMD EPYC).", "r²SCAN single point, 20 runs: from 5 s (6 atoms, 384 k-points, light settings) to 29 s (12 atoms, 200 k-points, spin-polarised, light settings) on 4 vCPUs (AMD EPYC), summing to 3.8 min.", "r²SCAN relaxation (6 atoms, 384 k-points, 6 steps): 16 s on 4 vCPUs (AMD EPYC).", "r²SCAN single point with band energies (6 atoms, 432 k-points, bands at 234 k-points): 17 s on 4 vCPUs (AMD EPYC).", "Together these used 18 vCPU-minutes."]}}